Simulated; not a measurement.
{"property": "migration barrier of a dopant or an impurity", "host": "Ag", "host_structure": "fcc", "guest": "B", "defect": "interstitial B", "definition": "The highest point of the lowest path that was found on which the guest can travel without end in at least one direction, counted from the defect's lowest form (a form is a relaxed local minimum). As for diffusion in equilibrium, the path needn't pass through that form, though a guest that starts there has to get out of it first. The guest may take a host atom's site while that atom stays beside it (within 3.3 Å for the lowest form, unless the path has a lower one, and about 4.7 Å on the way). It leaves out the energy to form the defect, and any trapping at others.", "method": "Plane-wave PAW DFT in our DFT code, on the host's r²SCAN lattice, with the supercell fixed and all atoms free. Forms were relaxed from many starts and joined by climbing-image elastic bands, in r²SCAN at 420 eV, in 108 sites with 2×2×2 k-points. In all it took 7 relaxations and 5 bands in r²SCAN. r²SCAN's barrier is from single points on the deciding structures, at 520 eV with 4×4×4 k-points. It has no spin polarisation. There is no zero-point, thermal, spin–orbit or added dispersion term.", "known_errors": "r²SCAN missed 13 measured barriers of H, C, N and O in elemental metals by 0.18 eV on average (at worst 0.60 too high). No compound was checked. The search can miss a lower form or path. A second one, with other random starts and twice the effort, moved 3 of 97 barriers by over 0.1 eV. VASP, on the same structures, came within 0.02 eV of 18 r²SCAN barriers of closed-shell defects in hosts with a gap, on average, and 0.11 at worst.", "migration_barrier_eV": {"r2SCAN": 0.87}, "r2SCAN_barrier_is_for_travel": "in all three dimensions", "directions": {"about": "These are r²SCAN's as relaxed, and those by extent count from form A. Directions and planes are in the conventional cell, and stand for their equivalents, which together may span more dimensions than one path does. All but the lowest had a lighter search, and so are upper bounds.", "r2SCAN_barriers_by_extent_of_travel_eV": {"in all three dimensions": 0.74}}, "path": {"about": "Structures and energies here are r²SCAN's as relaxed, before the final single points, and energies count from form A. A letter stands for all of a form's copies by symmetry, and a hop may be taken either way. Up to five of the lowest forms are listed, with those on the path. Other atoms than those named may lie well off their sites.", "forms": {"A": {"r2SCAN_energy_eV": 0.0, "is": "B between the sites. Nearest to the guest are 6 Ag at 2.18 Å."}}, "hops": [{"hop": 1, "between": ["A", "A"], "largest_moves": "B by 2.9 Å", "r2SCAN_energies_along_it_eV": [0.0, 0.11, 0.4, 0.65, 0.74, 0.65, 0.4, 0.11, 0.0], "is_the_highest": true}], "a_sequence_of_hops_that_repeats": [1], "at_the_highest_saddle": "Nearest to the guest are 2 Ag at 2.02 Å and 4 Ag at 2.39 Å."}, "r2SCAN_as_relaxed_by_sites_in_the_supercell_eV": {"108": 0.74}, "structures": {"about": "The cells are the host's r²SCAN ones. The atoms are those within 4.5 Å of the guest, in Å from it, as r²SCAN relaxed them. The saddle needn't lie beside the lowest form.", "space_group": "Fm-3m (225)", "conventional_cell_ang": [[4.104, 0.0, 0.0], [0.0, 4.104, 0.0], [0.0, 0.0, 4.104]], "supercell_ang": [[0.0, -12.311, 0.0], [-12.311, 0.0, 0.0], [0.0, 0.0, -12.311]], "lowest_form": ["B 0.00 0.00 0.00", "Ag -2.18 0.00 0.00", "Ag 0.00 2.18 0.00", "Ag 0.00 0.00 -2.18", "Ag 0.00 0.00 2.18", "Ag 0.00 -2.18 0.00", "Ag 2.18 0.00 0.00", "Ag -2.06 2.06 2.06", "Ag -2.06 2.06 -2.06", "Ag -2.06 -2.07 -2.06", "Ag -2.06 -2.07 2.06", "Ag 2.07 2.06 2.06", "Ag 2.07 2.06 -2.06", "Ag 2.07 -2.07 -2.06", "Ag 2.07 -2.07 2.06"], "highest_saddle": ["B 0.00 0.00 0.00", "Ag 1.43 1.43 0.00", "Ag -1.43 -1.43 0.00", "Ag 1.00 -1.00 1.93", "Ag 1.00 -1.00 -1.93", "Ag -1.00 1.00 1.93", "Ag -1.00 1.00 -1.93", "Ag 3.13 -1.01 0.00", "Ag -1.01 3.13 0.00", "Ag 1.01 -3.13 0.00", "Ag -3.13 1.01 0.00", "Ag 3.16 1.06 -2.12", "Ag 3.16 1.06 2.12", "Ag 1.06 3.16 2.12", "Ag 1.06 3.16 -2.12", "Ag -1.06 -3.16 -2.12", "Ag -1.06 -3.16 2.12", "Ag -3.16 -1.06 2.12", "Ag -3.16 -1.06 -2.12", "Ag 1.02 1.02 4.07", "Ag 1.02 1.02 -4.07", "Ag -1.02 -1.02 -4.07", "Ag -1.02 -1.02 4.07"]}, "warnings_in_any_run_including_those_set_aside": {"cutoff_below_recommended": "The cutoff of 420 eV is below the recommended 500 eV."}, "run_times": ["a stretch of the search, which is many r²SCAN relaxations and elastic bands, in our DFT code (109 atoms): 4,612 s on 32 vCPUs (AMD EPYC).", "r²SCAN single point, at the higher cutoff and on the finer mesh, in our DFT code, 2 runs (109 atoms): 403 to 445 s each on 16 vCPUs (AMD EPYC)."]}